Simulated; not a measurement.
{"what": "Modifying a surface, as before an etch: O replaced by 2 Cl, on bare α-Al₂O₃(1-102)", "coverage": "5 exchanges in the cell, which is 4.1 per nm², or 1 for each (1×1) cell of the unreconstructed face", "series": "The coverage changes, through 1, 2, 5 and 8 in the cell.", "method": "Plane-wave PAW DFT in our DFT code, with a smooth cutoff centred on 570 eV, a Γ-centred 2×2 mesh, a dipole correction, and Gaussian smearing of 0.02 eV, extrapolated to zero. Slabs and gases were relaxed in r²SCAN+rVV10. RPBE, rev-vdW-DF2 and HSE06 are single points on the r²SCAN+rVV10 structures and lattice, and of those only rev-vdW-DF2 has dispersion. The cell keeps the untreated lattice, so a modified layer can be strained. Energies have no zero-point, thermal or spin–orbit terms, and none is a barrier. Each slab's energy had a search for lower electronic states, spin-polarised ones included (a lighter one in HSE06). Each gas is the lowest of a few shapes, in each functional's own lowest spin, which needn't be the measured ground state.", "starting_surface": "Al₆₀O₉₀, over 121.7 Å². The slab was cut from the bulk crystal, with 3 layers of five planes, of which the lowest is held. Its back is bare and relaxed.", "search": "Basin hopping with short anneals, on the learned potentials PET-MAD-XS and PET-MAD-S (1.6), which have no spin, tried 17,474 structures, with the added atoms on the surface, in its bonds and beneath it. From the lowest, 200 more were tried on another learned potential. The lowest structures from other starting surfaces, at a neighbouring coverage (after a further search) and with other added elements were also tried here, first on a learned potential. The surface's own atoms could move, but none was added or lost beyond the exchange, which fixes only the net composition. A structure didn't count if a molecule had come off, if two like added atoms had bonded, if one lay among the held atoms, or if it stood over 6 Å above the starting top. DFT calculated 20 of them and relaxed 16, with PET-MAD-S choosing the optimiser's steps. The lowest in this cell needn't be the real surface's form, nor one that it can reach.", "known_errors": "This surface's values haven't been checked against measurements. On elemental metals, r²SCAN+rVV10 overbound 14 measured adatoms by a mean 12% of their bonds (0.41 eV), and RPBE erred by 5%. Against nine measured enthalpies of reactions among main-group gases, the bare electronic energies were off by a mean 2% (0.16 eV) in r²SCAN+rVV10, 8% in RPBE, 5% in rev-vdW-DF2 and 2% in HSE06. Against four of tungsten's fluorides, which also lack spin–orbit coupling, r²SCAN+rVV10 overbound by a mean 7% (0.9 eV). Removal energies haven't been checked against measurements, and aren't etch rates. They can jump by several eV between coverages, with how well the hole heals. Of about 1,600 whose remaining atoms another calculation also reached, a fifth were over 10% lower with the rest in its lowest known form. RPBE's removal energies can be far below the others'. In one test each on Si, TiN and HfO₂, relaxing the slabs in RPBE at its own volume raised them by 1, 5 and 19% (up to 0.65 eV), which closed under a fifth of that difference. A second search, twice as hard and from another seed, ended over 0.05 eV a cell above or below the first in 3 of 78 plain overlayers, and in 33 of 76 rebuilt layers. Those 33 differed by a median 3% of the mean reaction energy (0.04 eV), and four by over 10%. On the same structures and one k-point, VASP differed from our DFT code by a mean 0.7% in both 173 reaction energies (0.01 eV) and 100 removal energies (0.03 eV). Lower structures can still have been missed. A rebuilt layer's shift of levels depends on the structure that its search ended in, which all the methods share. In 76 such layers a second search moved it by a mean 22% (0.24 eV) in r²SCAN+rVV10, and by up to 2 eV, with a change of sign. It moved 78 plain overlayers' shifts by a mean 4%, and seven of those by 0.05 to 0.5 eV.", "lowest_structure_in_r²SCAN+rVV10": "Back bonds broken in the cell, besides those of the atoms that were exchanged: 12. Added atoms that lie beneath a neighbour: 0. Atoms other than H, N, O, S and halogens that lie over 1.2 Å from the starting places that they best match: 4 Al (up to 7.5 Å; 1 lifted by over 1.5 Å, and at most 2.9). New bonds among the surface's own atoms: 7 Al–O.", "reaction_energies_eV (negative is downhill)": [{"reaction": "O(surface) + 2 HCl(g) → 2 Cl(surface) + H₂O(g)", "mean_from_the_starting_surface": {"r²SCAN+rVV10": -1.17, "RPBE": -0.8, "rev-vdW-DF2": -1.08, "HSE06": -0.96}, "methods_on_its_sign": "they agree", "mean_from_2_to_5_in_the_cell": {"r²SCAN+rVV10": -1.1, "RPBE": -0.61, "rev-vdW-DF2": -1.01, "HSE06": -0.86}}, {"reaction": "O(surface) + Cl₂(g) → 2 Cl(surface) + 1/2 O₂(g)", "mean_from_the_starting_surface": {"r²SCAN+rVV10": -0.61, "RPBE": -0.25, "rev-vdW-DF2": -0.38, "HSE06": -0.31}, "methods_on_its_sign": "they agree"}], "taking_off_an_atom": {"about": "The energy to take one atom of the surface into the gas, alone or with ligands from within 5 Å. PET-MAD-S ranked up to 12 unlike atoms that have enough within that reach, mostly with only their own and the nearest others, and DFT relaxed what the easiest of those left behind. That had no further search, so each value is an upper bound on its reaction's energy in this cell. A lone atom was taken from a modified site. Bonds and moves are net changes, since a like atom can drop into the hole. Only these products were tried.", "from_this_surface": [{"leaves_as": "AlCl₃(g)", "its_unpaired_electrons_in_r²SCAN+rVV10": 0, "energy_eV": {"r²SCAN+rVV10": 3.81, "RPBE": 1.5, "rev-vdW-DF2": 3.45, "HSE06": 2.64}, "methods_on_the_sign": "they agree", "bonds_cut": {"Al–O": 3, "Al–Cl": 2}, "net_bonds_gained_by_the_rest": {"Al–O": -1, "Al–Cl": -1}, "its_ligands": "It had 3 of its 3 ligands already.", "atoms_tried": 10, "largest_move_of_the_rest_Å": 0.56}]}, "the_modified_layer": {"about": "All in r²SCAN+rVV10, as means over each group. For the surface's own atoms, two numbers are the values before and after the modification. Bonds are judged by distance. A back bond joins two of the starting surface's atoms, other than H and terminal groups, and counts as broken once it's 25% longer or another atom has gone into it. ICOHP (more negative for a stronger covalent bond, and not a bond energy) and the bond order ICOBI come from our DFT code's own, still provisional projection, and compare only between bonds of the same elements. Bader's charges are left out where their basins are in doubt. Löwdin's depend on the projection, and show only trends.", "added_atoms": [{"atoms": "5 Cl, bonded to 2 Al", "height_over_those_Å": 1.36, "Bader_charge_e": -0.83, "Löwdin_charge_e": -0.17, "Cl–Al": {"length_Å": 2.343, "range_Å": [2.22, 2.57], "ICOHP_eV": -4.51, "ICOBI": 0.51}}, {"atoms": "5 Cl, bonded to 1 Al", "height_over_those_Å": 1.21, "Bader_charge_e": -0.83, "Löwdin_charge_e": -0.24, "Cl–Al": {"length_Å": 2.161, "range_Å": [2.07, 2.27], "ICOHP_eV": -6.76, "ICOBI": 0.77}}], "lowest_and_highest_added_atom_over_the_starting_top_Å": [-0.34, 4.07], "mean_distance_to_the_nearest_like_added_atom_Å": {"Cl": 3.35}, "the_surface's_atoms": [{"atoms": "6 Al, bonded to 1 Cl of the added atoms", "rise_Å": 0.21, "Bader_charge_e": [2.58, 2.57], "change_of_Löwdin_charge_e": -0.13, "back_bonds_an_atom": {"before": 5.3, "kept": 3.8, "broken": 0.8, "lost_in_the_exchange": 0.7, "new": {"O": 0.2}}, "kept_back_bonds": {"to": "O", "length_Å": [1.899, 1.878], "ICOHP_eV": [-4.71, -4.86], "ICOBI": [0.423, 0.436]}}, {"atoms": "2 Al, bonded to 2 Cl of the added atoms", "rise_Å": 0.76, "Bader_charge_e": [2.58, 2.56], "change_of_Löwdin_charge_e": -0.19, "back_bonds_an_atom": {"before": 5.0, "kept": 3.0, "broken": 0.5, "lost_in_the_exchange": 1.5, "new": {"O": 0.5}}, "kept_back_bonds": {"to": "O", "length_Å": [1.899, 1.87], "ICOHP_eV": [-4.66, -4.91], "ICOBI": [0.432, 0.446]}}, {"atoms": "1 lifted Al, bonded to 2 Cl of the added atoms", "rise_Å": 2.85, "Bader_charge_e": [2.58, 2.53], "change_of_Löwdin_charge_e": -0.2, "back_bonds_an_atom": {"before": 5.0, "kept": 0.0, "broken": 3.0, "lost_in_the_exchange": 2.0, "new": {"O": 2.0}}}, {"atoms": "1 Al, bonded to 3 Cl of the added atoms", "rise_Å": 0.85, "Bader_charge_e": [2.58, 2.54], "change_of_Löwdin_charge_e": -0.31, "back_bonds_an_atom": {"before": 5.0, "kept": 2.0, "broken": 1.0, "lost_in_the_exchange": 2.0, "new": {"O": 1.0}}, "kept_back_bonds": {"to": "O", "length_Å": [1.938, 1.936], "ICOHP_eV": [-4.35, -3.85], "ICOBI": [0.411, 0.354]}}], "broken_back_bonds_in_the_cell": 12}, "levels_eV": {"about": "The edges are the highest filled and lowest empty levels on the mesh, from the vacuum over the top face. The whole slab's are often states of its untreated back, so the upper half's take only levels with a third or more of their weight above about the starting slab's middle, and can jump by 1 eV or more as a level crosses that share. They are a thin slab's, which may be surface states, and aren't the bulk's ionisation energy or electron affinity.", "edges": {"r²SCAN+rVV10": {"before": {"whole_slab": [-6.56, -1.76], "upper_half": [-6.56, -1.76]}, "after": {"whole_slab": [-8.11, -3.38], "upper_half": [-8.11, -2.71]}}, "HSE06": {"before": {"whole_slab": [-7.35, -1.57], "upper_half": [-7.35, -1.57]}, "after": {"whole_slab": [-8.85, -3.27], "upper_half": [-8.85, -2.52]}}}, "rise_of_the_vacuum_level_over_the_held_atoms'_potential": {"r²SCAN+rVV10": 1.68, "RPBE": 1.66, "rev-vdW-DF2": 1.54, "HSE06": 1.76}}, "other_structures": {"others_that_r²SCAN+rVV10_relaxed_to_within_0.01_to_0.2_eV_a_cell": 1, "some_with_other_sites_or_bonds (which needn't be the next lowest)": [{"r²SCAN+rVV10_energy_above_this_one_eV_a_cell": 0.23, "added_atoms": "5 Cl bonded to 2 Al; 4 Cl bonded to 1 Al; 1 Cl bonded to 3 Al. Broken bonds of the surface's own: 5. New ones: 4."}]}, "structure": {"about": "Relaxed in r²SCAN+rVV10, in Cartesian Å, and without its 80 deepest atoms.", "cell": [[10.798, 0.0, 0.0], [0.674, 11.272, 0.0], [0.0, 0.0, 28.0]], "added": ["Cl 2.65 9.82 15.06", "Cl 4.05 6.66 14.14", "Cl 4.43 1.22 13.39", "Cl 8.57 9.32 12.80", "Cl 6.97 5.96 12.77", "Cl 3.95 4.20 11.90", "Cl 8.25 2.12 11.87", "Cl 1.56 0.14 11.86", "Cl 10.14 6.50 11.80", "Cl 0.50 3.95 10.65"], "others": ["Al 3.34 8.71 13.44", "O 4.56 9.44 12.39", "O 2.27 7.77 12.37", "Al 3.16 6.27 11.97", "Al 5.18 11.06 11.87", "Al 8.11 7.44 11.44", "O 6.14 0.13 11.07", "O 4.58 6.87 11.02", "O 11.14 9.28 10.95", "O 6.64 8.63 10.93", "Al 1.53 8.03 10.75", "Al 5.83 5.51 10.73", "Al 4.83 8.72 10.71", "Al 7.99 10.05 10.66", "Al 6.50 2.14 10.61", "Al 11.28 11.03 10.57", "O 2.20 6.29 10.31", "O 6.61 3.94 10.24", "O 4.69 10.55 10.11", "O 9.49 10.95 10.07", "O 4.81 1.96 10.04", "O 7.24 6.36 10.00", "O 3.04 8.70 10.00", "O 8.77 8.43 9.98", "O 10.62 1.39 9.89", "Al 0.38 5.78 9.34", "Al 10.30 9.08 9.30", "Al 5.39 0.21 9.28", "Al 3.69 6.85 9.27", "Al 8.90 1.38 9.26", "Al 8.02 4.67 9.23", "Al 2.96 10.37 9.23", "Al 1.25 2.26 9.20", "Al 7.03 8.05 9.18", "Al 4.35 3.42 9.16", "O 4.74 5.29 9.04", "O 0.59 7.63 9.00", "O 7.00 1.40 8.97", "O 1.08 10.33 8.89", "O 5.19 8.04 8.89", "O 2.65 3.48 8.87", "O 7.17 10.00 8.87", "O 9.45 5.75 8.86", "O 8.90 3.15 8.85", "O 2.34 0.87 8.85", "O 1.11 5.48 7.65", "O 3.08 7.28 7.60", "O 9.72 9.56 7.60", "O 7.27 5.07 7.58", "O 5.28 3.23 7.58", "O 4.85 0.59 7.57", "O 3.57 9.99 7.55", "O 0.63 2.80 7.54", "O 7.73 7.75 7.54", "O 9.45 0.97 7.53", "Al 1.27 7.39 7.24", "Al 5.47 5.13 7.24", "Al 11.23 10.79 7.23", "Al 6.39 1.78 7.23", "Al 8.81 6.26 7.22", "Al 2.13 4.00 7.22", "Al 7.91 9.70 7.20", "Al 9.62 2.92 7.20", "Al 4.61 8.52 7.20", "Al 3.03 0.66 7.18"]}, "beyond_DFT": {"method": "The RPA is exact exchange and the random-phase approximation's correlation on PBEsol's orbitals, in our DFT code, as single points without spin on the r²SCAN+rVV10 structures, and rSE adds renormalised single excitations. The slabs have one shifted k-point, or 2×2 where that needed a large correction, and 10 Å or more of vacuum, and the response a cutoff of 200 eV, with our DFT code's own corrections for the mesh and that cutoff. A 2×2 mesh moved three such energies by at most 2%, and six with large corrections by 1 to 22% (about 0.02 eV at most). 400 eV moved three on Si(100) by about 1%. These values haven't been checked against measurements.", "k_mesh": "1×1", "reaction": "O(surface) + 2 HCl(g) → 2 Cl(surface) + H₂O(g)", "mean_from_the_starting_surface_eV": {"RPA": -0.99, "RPA+rSE": -1.0}}, "run_times": ["r²SCAN+rVV10 relaxation of the starting surface in our DFT code, with other functionals' single points (150 atoms): 1,498 s on 16 vCPUs (Intel Xeon).", "r²SCAN+rVV10 relaxations of a gas in our DFT code, with other functionals' single points, 5 runs (2 to 4 atoms): 64 to 800 s each on 8 vCPUs (AMD EPYC).", "relaxations with the treatment undone, on the learned potential PET-MAD-S (1.6): 156 s on 16 vCPUs (Intel Xeon 6975P-C).", "HSE06 single points in our DFT code, from r²SCAN+rVV10's states (150 atoms): 586 s on 32 vCPUs (Intel Xeon).", "basin hopping on the learned potentials PET-MAD-XS and PET-MAD-S (1.6), 3 runs (155 atoms): 4,971 to 7,750 s each on 16 vCPUs (Intel Xeon).", "random changes to structures, with no calculation: 13 s on 4 vCPUs (AMD EPYC).", "relaxations with a learned potential, and not DFT, 8 runs (155 atoms): 2 to 33 s each on one shared H100.", "r²SCAN+rVV10 relaxations of a coverage's candidates in our DFT code, with other functionals' single points (155 atoms): 1,826 s on 16 vCPUs (AMD EPYC).", "r²SCAN+rVV10 relaxations of the surfaces that products leave behind, in our DFT code, with other functionals' single points (151 atoms): 905 s on 16 vCPUs (Intel Xeon).", "HSE06 single points in our DFT code, from r²SCAN+rVV10's states (155 atoms): 80 s on one H100.", "the RPA on PBEsol's orbitals, in our DFT code, 4 runs (2 to 155 atoms): 12 to 76 s each on one H100."]}